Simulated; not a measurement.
{"formula": "Sr3Fe3TaSi2O14", "space_group": "P321", "property": "orbital make-up of the electronic states", "method": {"name": "r²SCAN+U (U = 2.5 eV on Fe), with Löwdin's projections of the states", "program": "our DFT code", "known_error": "In our tests on eleven compounds of Cr to Ni, VASP's U, which acts on other orbitals than our DFT code's, gave the d states 1 to 9 points more of the valence edge, in one made the lowest empty state another band's, and moved the d states' centre up by up to 0.4 eV and the anion's p down by up to 0.6 in the five where those were compared, while another choice of orbitals often changes a share by 10 to 60% of itself."}, "notes": ["Our DFT code projects the states on free atoms' orbitals, made orthogonal by Löwdin's method, and our own script averages over energy, so counts and shares are approximate.", "A shell's centre is the mean energy of the middle 80% of its filled states, over all its element's atoms, and its marks are the means around their 10% and 90% points. Its count includes its share of the bonds, so a formally empty shell has one too.", "What a shell has below the lowest energy that is counted, as in the 2s bands of N, O and F, is left out, so its count can be short.", "Energies are from the valence-band top, and states are counted down to −12 eV. A shell may have gaps between its marks, so its centre is a mean and needn't be a level. Weight in a distant band can pull a mark far out, and the centre too.", "The U lowers the filled states of the shell that it acts on and raises the empty ones, so these figures depend on its size.", "The shares of the highest filled and the lowest empty state are means over any states that are degenerate with them. Those within 0.3 eV can differ, since a flatter band nearby can outweigh that state.", "The rest of the states lies in shells that aren't named, such as most elements' outer s, or in no orbital, as between the atoms. Most metals' empty p shells aren't projected on, so their neighbours' counts and shares take in part of that weight.", "The empty d shell of Sr is projected on for the shares, and not for the counts.", "The d shell of Sr is wide enough to take in part of the neighbours' states, so its weight in the filled states can be too high.", "These states are calculated without spin–orbit coupling, which would split Ta 5d.", "The remaining notes are on the crystal's structure and ground state.", "In our tests on oxides, the gap in r²SCAN with a U missed measured ones by 0.5 eV on average, and was about as often too wide as too narrow.", "r²SCAN+U can choose the wrong magnetic order, or give one to a crystal that really has none."], "caution": "The crystal's structure or ground state is in some doubt; see the notes after the results.", "structure": {"cell": {"a": 8.324, "c": 5.15}, "sites": [["Sr", "3e", 0.4303, 0, 0], ["Fe", "3f", 0.7515, 0, 0.5], ["Ta", "1a", 0, 0, 0], ["Si", "2d", "1/3", "2/3", 0.4608], ["O", "2d", "1/3", "2/3", 0.7716], ["O", "6g", 0.0859, 0.2193, 0.7706], ["O", "6g", 0.1671, 0.6923, 0.3292]], "relaxed_in": "r²SCAN+U (U = 2.5 eV on Fe)", "starting_structure": "a calculated one from the Materials Cloud three-dimensional crystals database, as copied in the data set Massive Atomic Diversity"}, "values": {"filled_shells": {"Fe 3d": {"electrons_per_atom": 5.7, "centre_eV": -5.18, "lower_mark_eV": -6.7, "upper_mark_eV": -1.4}, "Ta 5d": {"electrons_per_atom": 2.3, "centre_eV": -3.63, "lower_mark_eV": -5.2, "upper_mark_eV": -1.7}, "Si 3p": {"electrons_per_atom": 0.9, "centre_eV": -3.81, "lower_mark_eV": -5.6, "upper_mark_eV": -1.8}, "O 2p": {"electrons_per_atom": 5.2, "centre_eV": -2.31, "lower_mark_eV": -5.0, "upper_mark_eV": -0.6}}, "shares_within_0.3_eV_of_the_valence_band_top_percent": {"O 2p": 81, "Fe 3d": 15, "Sr 4d": 1, "Ta 5d": 1, "the rest": 3}, "shares_within_0.3_eV_of_the_conduction_band_bottom_percent": {"Fe 3d": 86, "O 2p": 9, "Ta 5d": 3, "Sr 4d": 1, "the rest": 2}, "shares_of_the_highest_filled_state_percent": {"O 2p": 79, "Fe 3d": 17, "the rest": 3}, "shares_of_the_lowest_empty_state_percent": {"Fe 3d": 89, "O 2p": 6, "Ta 5d": 2, "Sr 4d": 1, "Si 3p": 1, "the rest": 2}, "other_spins_edge_below_the_valence_band_top_eV": 0.27, "other_spins_edge_above_the_conduction_band_bottom_eV": 0.11, "top_and_bottom_have_opposite_spins": true}, "ground_state": {"method": "r²SCAN+U", "program": "our DFT code", "energy_above_hull_meV_per_atom": 10, "magnetic_order": "ferrimagnetic", "kind_of_order_is_decided_in_this_method": false}, "notes_on_the_results": {"notes": ["The remaining notes are on the crystal's structure and ground state.", "The magnetic order is undecided, since most of the net moment is that of Fe spins, alone or in chains or layers, on which the other spins' couplings largely cancel, and no order was obtained that differs only in that these alternate.", "A non-collinear magnetic order, of which none was calculated, is likely to be lower."]}, "run_times": {"this_property": ["Our DFT code, r²SCAN+U single point with density of states, 2 runs (23 atoms, 80 k-points, 704-point k-mesh for the density of states, spin-polarised): 4.5 min each on 16 vCPUs (Intel Xeon).", "Of these, the runs added for the analysis of the shells used 73 vCPU-minutes.", "Of these, the runs added for the analysis of the band edges used 71 vCPU-minutes."]}}